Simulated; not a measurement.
{"formula": "CaAg6F8", "space_group": "R-3", "property": "infrared spectrum", "method": {"name": "r²SCAN, from the harmonic vibrations at Γ and the Born charges", "program": "dft", "known_error": "In our tests of r²SCAN on 200 measured infrared and Raman lines of 41 crystals, half of the frequencies were within 1.6% and nine in ten within 7%, soft ones worst, but no intensity was compared with a measurement."}, "notes": ["By symmetry, the optical modes are 7Ag + 7Eg, seen in Raman spectra alone; and 7Au + 7Eu, seen in infrared spectra alone.", "Only a few kinds of bond are examined in naming a mode's motion, so it may also stretch others.", "The lines are at their harmonic, transverse frequencies. Stability away from Γ wasn't calculated. Intensities are areas, averaged over directions and for a mole of the formula as it's written. A relative one has the largest as 100, and is null where symmetry forbids the line. Brackets give the direction of the field that is absorbed. Only the main shares of the kinetic energy are given.", "The remaining notes are on the crystal's structure and ground state.", "r²SCAN puts Cu's and Ag's filled d levels too high, so such a compound's gap is typically 1 to 2 eV too narrow, and can close."], "caution": "Some of these results are doubtful; see the notes after them.", "values": {"infrared_active_lines": 14, "strongest_line_cm-1": 301, "its_intensity_km_per_mol": 881, "total_intensity_km_per_mol": 2977, "highest_polar_longitudinal_frequency_cm-1": 375, "lines": [{"frequency_cm-1": 30, "symmetry": "Eg", "relative_intensity": null, "raman_active": true, "kinetic_energy": "Ag 87%"}, {"frequency_cm-1": 33, "symmetry": "Eu (⊥ c)", "relative_intensity": 1, "raman_active": false, "kinetic_energy": "Ag 74%, F 23%"}, {"frequency_cm-1": 42, "symmetry": "Au (∥ c)", "relative_intensity": 5, "raman_active": false, "kinetic_energy": "Ag 81%, F 18%"}, {"frequency_cm-1": 46, "symmetry": "Ag", "relative_intensity": null, "raman_active": true, "kinetic_energy": "Ag 86%"}, {"frequency_cm-1": 55, "symmetry": "Eu (⊥ c)", "relative_intensity": 2, "raman_active": false, "kinetic_energy": "Ag 94%"}, {"frequency_cm-1": 58, "symmetry": "Ag", "relative_intensity": null, "raman_active": true, "kinetic_energy": "Ag 85%, F 15%"}, {"frequency_cm-1": 61, "symmetry": "Au (∥ c)", "relative_intensity": 16, "raman_active": false, "kinetic_energy": "Ag 58%, F 33%"}, {"frequency_cm-1": 68, "symmetry": "Eg", "relative_intensity": null, "raman_active": true, "kinetic_energy": "Ag 89%"}, {"frequency_cm-1": 84, "symmetry": "Eg", "relative_intensity": null, "raman_active": true, "kinetic_energy": "Ag 87%"}, {"frequency_cm-1": 108, "symmetry": "Ag", "relative_intensity": null, "raman_active": true, "kinetic_energy": "F 61%, Ag 39%"}, {"frequency_cm-1": 115, "symmetry": "Eu (⊥ c)", "relative_intensity": 30, "raman_active": false, "kinetic_energy": "F 80%, Ag 19%", "motion": "stretches Ag–F"}, {"frequency_cm-1": 115, "symmetry": "Ag", "relative_intensity": null, "raman_active": true, "kinetic_energy": "Ag 61%, F 39%"}, {"frequency_cm-1": 117, "symmetry": "Au (∥ c)", "relative_intensity": 27, "raman_active": false, "kinetic_energy": "Ag 58%, F 41%"}, {"frequency_cm-1": 144, "symmetry": "Eg", "relative_intensity": null, "raman_active": true, "kinetic_energy": "F 84%, Ag 16%", "motion": "stretches Ag–F"}, {"frequency_cm-1": 199, "symmetry": "Au (∥ c)", "relative_intensity": 0, "raman_active": false, "kinetic_energy": "F 96%", "motion": "stretches Ca–F"}, {"frequency_cm-1": 200, "symmetry": "Ag", "relative_intensity": null, "raman_active": true, "kinetic_energy": "F 83%, Ag 17%", "motion": "stretches Ag–F"}, {"frequency_cm-1": 202, "symmetry": "Eu (⊥ c)", "relative_intensity": 18, "raman_active": false, "kinetic_energy": "F 45%, Ca 33%, Ag 23%"}, {"frequency_cm-1": 215, "symmetry": "Au (∥ c)", "relative_intensity": 13, "raman_active": false, "kinetic_energy": "Ca 61%, F 27%"}, {"frequency_cm-1": 224, "symmetry": "Eg", "relative_intensity": null, "raman_active": true, "kinetic_energy": "F 89%", "motion": "stretches Ag–F"}, {"frequency_cm-1": 229, "symmetry": "Eu (⊥ c)", "relative_intensity": 84, "raman_active": false, "kinetic_energy": "Ca 50%, F 47%"}, {"frequency_cm-1": 234, "symmetry": "Ag", "relative_intensity": null, "raman_active": true, "kinetic_energy": "F 90%"}, {"frequency_cm-1": 245, "symmetry": "Au (∥ c)", "relative_intensity": 39, "raman_active": false, "kinetic_energy": "F 77%, Ca 19%", "motion": "stretches Ag–F and Ca–F"}, {"frequency_cm-1": 299, "symmetry": "Eg", "relative_intensity": null, "raman_active": true, "kinetic_energy": "F 96%", "motion": "stretches Ag–F"}, {"frequency_cm-1": 301, "symmetry": "Eu (⊥ c)", "relative_intensity": 100, "raman_active": false, "kinetic_energy": "F 85%", "motion": "stretches Ag–F and Ca–F"}, {"frequency_cm-1": 304, "symmetry": "Au (∥ c)", "relative_intensity": 0, "raman_active": false, "kinetic_energy": "F 89%", "motion": "stretches Ag–F"}, {"frequency_cm-1": 332, "symmetry": "Eg", "relative_intensity": null, "raman_active": true, "kinetic_energy": "F 95%", "motion": "stretches Ag–F"}, {"frequency_cm-1": 334, "symmetry": "Eu (⊥ c)", "relative_intensity": 3, "raman_active": false, "kinetic_energy": "F 96%", "motion": "stretches Ag–F"}, {"frequency_cm-1": 365, "symmetry": "Ag", "relative_intensity": null, "raman_active": true, "kinetic_energy": "F 99%", "motion": "stretches Ag–F and Ca–F"}]}, "structure": {"cell": {"a": 9.761, "c": 7.941}, "sites": [["Ag", "18f", -0.006, 0.2221, 0.3642], ["Ca", "3a", 0, 0, 0], ["F", "6c", 0, 0, 0.3049], ["F", "18f", 0.0472, 0.8031, 0.1074]], "relaxed_in": "r²SCAN", "starting_structure": "a calculated one from the Alexandria database"}, "ground_state": {"method": "r²SCAN", "program": "dft", "energy_above_hull_meV_per_atom": 63, "magnetic_order": "none"}, "notes_on_the_results": {"notes": ["The second strongest line, at 229 cm⁻¹, is 84% as strong as the strongest, so a small error could make them change places.", "The Born charges, as means over directions and each element's atoms, are 1.32 for Ag, 2.64 for Ca and −1.32 for F. A line's dipole needn't follow from the mean Born charges, since their principal values run from 1.08 to 1.60 for Ag."]}, "run_times": {"this_property": ["r²SCAN DFPT Γ-point phonons, permittivity and Born charges with their ground state (15 atoms, 100 k-points, further k-points of its own for the field's response): 1.7 min on 16 vCPUs (Intel Xeon)."]}}